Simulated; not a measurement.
{"formula": "SrZnOS", "space_group": "P6_3mc", "property": "electronic permittivity and Born charges", "method": {"name": "HSE06 perturbation theory, with the ions held, on the structure from r²SCAN", "program": "dft", "known_error": "In our tests of HSE06 on 19 crystals without moments, the electronic permittivity was typically 2% from the measured one, and at worst 35% too low."}, "notes": ["The indices and the reflectance, at normal incidence, hold well below the gap and above the vibrations, and the polarisability is by Clausius and Mossotti's relation. A single permittivity is a mean over directions, and the single index and the reflectance follow from the mean electronic permittivity. The principal indices are listed lowest first, and the birefringence is their spread.", "Tensors have x along a and y in the plane of a and b, and a Born tensor is that of the atom at its site's listed position, with a row for each direction of the field.", "The structure's stability wasn't tested in HSE06.", "The remaining notes are on the crystal's structure and ground state.", "The gap in r²SCAN is typically 20 to 30% too narrow, by our tests."], "values": {"electronic_permittivity": 4.18, "refractive_index": 2.05, "principal_refractive_indices": [1.937, 2.097, 2.097], "birefringence": 0.16, "reflectance_below_the_gap": 0.118, "electronic_polarisability_Å3_per_formula_unit": 9.42, "electronic_permittivity_tensor": [[4.4, 0, 0], [0, 4.4, 0], [0, 0, 3.75]], "born_charges_e": [{"site": "Sr", "mean": 2.48, "tensor": [[2.46, 0, 0], [0, 2.46, 0], [0, 0, 2.51]]}, {"site": "Zn", "mean": 2.02, "tensor": [[2.17, 0, 0], [0, 2.17, 0], [0, 0, 1.72]]}, {"site": "O", "mean": -2.33, "tensor": [[-2.18, 0, 0], [0, -2.18, 0], [0, 0, -2.64]]}, {"site": "S", "mean": -2.16, "tensor": [[-2.44, 0, 0], [0, -2.44, 0], [0, 0, -1.59]]}]}, "structure": {"cell": {"a": 3.911, "c": 11.575}, "sites": [["Sr", "2b", "1/3", "2/3", 0], ["Zn", "2a", 0, 0, 0.2307], ["O", "2a", 0, 0, 0.0678], ["S", "2b", "1/3", "2/3", 0.3038]], "relaxed_in": "r²SCAN", "starting_structure": "a calculated one, made by putting other elements into a structure from the Materials Project or the Crystallography Open Database and relaxing it with the learned potential PET-OMat"}, "ground_state": {"method": "r²SCAN", "program": "dft", "energy_above_hull_meV_per_atom": 0, "magnetic_order": "none"}, "run_times": {"this_property": ["HSE06 single point (8 atoms, 32 k-points): 8 s on 16 vCPUs (AMD EPYC).", "HSE06 DFPT permittivity and Born charges with their ground state (8 atoms, 32 k-points, 400-point k-mesh for the field's response in a reduced basis, 576-point k-mesh for the sum of the electric susceptibility, 9-point k-mesh for the exact exchange in that response): 5.3 min on 32 vCPUs (AMD EPYC).", "Together these used 2.9 vCPU-hours."]}}